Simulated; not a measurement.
{"formula": "Li8GeO6", "space_group": "P6_3cm", "property": "spin–orbit splittings at the band edges", "method": {"name": "r²SCAN with spin–orbit coupling", "program": "dft", "known_error": "In our tests on 11 semiconductors with no atom heavier than tellurium, r²SCAN's split-off energies were typically 5% under the measured ones (in Carrier and Wei, arXiv:cond-mat/0403409), while its gaps are usually too narrow, and its spin splittings have had only one test against measurement (Sakano et al., arXiv:1205.3005)."}, "notes": ["The bands, and so the gap, were made self-consistent with spin–orbit coupling, with no atom moved.", "The remaining notes are on the crystal's structure and ground state.", "The gap in r²SCAN is typically 20 to 30% too narrow, by our tests."], "caution": "The crystal's structure or ground state is in some doubt; see the notes after the results.", "structure": {"cell": {"a": 5.473, "c": 10.673}, "sites": [["Li", "4b", "1/3", "2/3", 0], ["Li", "6c", 0.3125, 0, 0.1399], ["Li", "6c", 0.3969, 0, 0.7793], ["Ge", "2a", 0, 0, 0.4108], ["O", "2a", 0, 0, 0.2427], ["O", "4b", "1/3", "2/3", 0.1911], ["O", "6c", 0.3065, 0, 0.9578]], "relaxed_in": "r²SCAN", "starting_structure": "a measured one from the Crystallography Open Database"}, "values": {"r²SCAN_gap_without_the_coupling_eV": 4.39, "r²SCAN_gap_with_the_coupling_eV": 4.38, "valence_top_at": "Γ", "conduction_bottom_at": "Γ", "valence_spin_splitting_meV": 0, "valence_spin_splitting_coefficient_α_eV_Å": "under 0.05", "conduction_spin_splitting_meV": 0, "conduction_spin_splitting_coefficient_α_eV_Å": "under 0.05"}, "ground_state": {"method": "r²SCAN", "program": "dft", "energy_above_hull_meV_per_atom": 4, "magnetic_order": "none"}, "notes_on_the_results": {"notes": ["Without the coupling, neither edge is a threefold level that lies clear of the other bands, so no split-off energy is given.", "Spins at the valence edge: the band's two branches lie within 1 meV of each other. Near Γ they have no splitting that is linear in k, or one with a coefficient under 0.05 eV Å.", "Spins at the conduction edge: the band's two branches lie within 1 meV of each other. Near Γ they have no splitting that is linear in k, or one with a coefficient under 0.05 eV Å.", "The remaining notes are on the crystal's structure and ground state.", "Learned potentials relaxed some other structures of this formula and put them higher, and DFT didn't calculate them, so one may still be lower."]}, "run_times": {"this_property": ["r²SCAN+SOC single point with band energies (30 atoms, 75 k-points, with a search for the band edges over many further k-points): 34 s on 16 vCPUs (AMD EPYC)."]}}